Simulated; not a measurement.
{"what": "The passage of one H₂ molecule from the gas through monolayer h-BN with a four-atom hole (one N and its three neighbours) whose 6 rim atoms are replaced by O.", "series": ["Gases through monolayer h-BN with a four-atom hole (one N and its three neighbours) whose 6 rim atoms are replaced by O (the gas changes)", "H₂ through openings in monolayer h-BN (the opening changes)"], "method": "Plane-wave PAW DFT in VASP 6.6.1, with Gaussian smearing of 0.01 eV, and a correction of the energy for the cell's dipole. Structures, and every value that names no other method, are from r²SCAN+rVV10 on Γ alone, at its own lattice constant. Structures, paths and vibrations are on quicker settings (450 eV, coarser grids and softer datasets), and the values under energies are single points at 500 eV. At each minimum and top the next lower total moment was tried too. So was the next higher, if the free guest and the empty sheet have that much, if moments were opposed, or if the gap for turning a spin was under 1.2 eV. Where a low-lying state had two or more unpaired electrons on separate atoms, one start with those opposed was tried as well. The values of HSE06+D3(BJ), rev-vdW-DF2, RPBE+D3(0) are single points at those structures, from r²SCAN+rVV10's lowest spin state and any of another total within 0.4 eV, and not their own minima or saddles. D3 is added by the library dftd3, with no three-body term. The periodic cell is neutral, with one guest, and the sheet free-standing, with no substrate or field. Spin is collinear, with no spin–orbit coupling. Energies are static, with no zero-point or thermal terms, except where they say so.", "search": "The learned potential PET-MAD-S 1.6 proposed the structures. It relaxed the gas from 36 random places and turns within the sheet, each at a fixed height and within 2.7 Å of the defect's middle, and from ten above it. From 2 of the lowest of those in which the gas and the sheet stayed whole, it pulled the gas out to both sides, which gave 2 whole ways through. r²SCAN+rVV10 followed the lowest from end to end, by our own optimiser: each image was relaxed across the path, with a spring to its proposed place, and the saddles of any highest humps were then converged with no spring. A saddle's order was tested only in the gas's own vibrations. Minima were relaxed in r²SCAN+rVV10 with every atom free and the cell fixed. No way was tried on which the gas comes out in pieces or changes atoms with the sheet, and reactions weren't searched for, so a lower route or minimum may exist.", "lab_check": "This kind missed four of its five marks against measurements, in r²SCAN+rVV10, one of them only for want of two rates. The barriers out of bilayer silica's cage for Ar, Kr and Xe are 1% under, 11% over and 22% over those that we infer from release temperatures on Ru (Zhong et al., Adv. Funct. Mater. 29, 1806583), so their rise from Ar to Xe is 57% too steep. Ten wells on graphene are 19% deeper in all than values scaled from graphite's, and neon's twice as deep. Three wells' heights are within 4%. Of twelve measured limits on rates through perfect sheets, ten are met, and for two we have no rate. We found no measured barrier for a known vacancy, boundary or hole, so those are unchecked.", "known_errors": "The search can miss a lower path or minimum. Eight random cases were searched again, harder and from another seed: seven gave the same within 2 meV, and one a top 16% higher. In cells 1.8 times as large, three cases on graphene and h-BN had tops and wells within 7%. The other functionals are at the main one's lattice constant, so part of their spread is strain. In graphene and h-BN, RPBE gains about 0.8 eV for each Å by which the sheet's bonds lengthen in all, which can be most of a low barrier, and rev-vdW-DF2 a third of that. On the chalcogenides that turns the relaxations' noise into up to 0.01 eV, or all of helium's well. ", "definitions": "Energies count from the free, relaxed gas and the empty sheet, unless they say otherwise. The path runs from above the sheet to below it. A height is that of the gas's centre of mass over the sheet's middle plane, as that lies about the opening. A well is a minimum in which the gas is whole, and none of its atoms lies within 1.2 times their covalent radii's sum of one of the sheet's. A minimum that fails that test counts as bonded, but for a noble gas's. The energy that is simply called the well's is that of the lowest before the path's first hump, or where the faces are alike, of any deeper one after its last, whose mirror image would come first. One within the opening is any between the first and last humps, and can lie outside the sheet. The contacts are the shortest, and the tightest for the atoms' covalent radii, and needn't be whole shells. An element's widening is the mean move, away from the gas and within the sheet's plane, of its atom that is nearest to the gas and any up to 0.3 Å further. A tilt is the angle of the molecule's axis from the upward normal.", "empty_sheet": {"cell": "B33O6N29", "lattice_constant_A": 2.498, "faces_are_alike": true, "widest_straight_channel_radius_to_the_nuclei_A": 2.55, "buckling_A": 0.01, "cell_moment_muB": 0, "gap_between_the_cells_levels_at_Γ_eV": {"r²SCAN+rVV10": 5.37, "HSE06+D3(BJ)": 5.85}, "about": "It was relaxed from the lowest form that an earlier search, in our DFT code, had found from starts near the plain cut. One whose atoms have hopped to other sites could be lower.", "largest_move_as_the_opening_relaxed_A": 0.1}, "free_gas": {"bonds_A": ["H–H 0.742"], "moment_muB": 0}, "energies": {"top_over_the_free_gas_eV": {"r²SCAN+rVV10": 0.235, "HSE06+D3(BJ)": 0.248, "rev-vdW-DF2": 0.314, "RPBE+D3(0)": 0.309}, "well_over_the_free_gas_eV": {"r²SCAN+rVV10": -0.072, "HSE06+D3(BJ)": -0.078, "rev-vdW-DF2": -0.076, "RPBE+D3(0)": -0.085}, "top_over_the_well_eV": {"r²SCAN+rVV10": 0.31, "HSE06+D3(BJ)": 0.33, "rev-vdW-DF2": 0.39, "RPBE+D3(0)": 0.39}}, "agreement": {"top_over_the_free_gas": "The 4 functionals span 0.079 eV (34% of r²SCAN+rVV10's value), and agree on the sign.", "well_over_the_free_gas": "The 4 functionals span 0.013 eV (18% of r²SCAN+rVV10's value), and agree on the sign.", "note": "At the top the sheet's bonds are 0.07 Å shorter in all than when it is empty. By a fit across our cases, that alone raises RPBE+D3(0)'s value by about 0.1 eV, as the sheet isn't at its own lattice constant, so the spread here isn't that of the fully relaxed methods."}, "the_gas's_vibrations_per_cm": {"about": "Harmonic, with the sheet held still, and negative where imaginary. Those under about 100 are within the noise.", "free": [4417], "at_the_top": [-141, 292, 578, 589, 4540], "along_the_path": -297}, "what_zero_point_energy_would_add_to_the_top_eV": 0.107, "rates": {"about": "Passages a second through one opening, from the gas at 1 bar, by harmonic transition-state theory with no tunnelling: the prefactor times exp(−top/kT). The prefactor has the ideal gas's free energy, and its vibrations and zero-point energy, free and at the top, with the sheet held still and soft or imaginary modes taken as at least 50 cm⁻¹. It counts one saddle, however many alike there are, and assumes that the opening is empty, so it's rough, by a factor of ten or more. A method whose rate would exceed that at which the gas arrives at the channel is left out.", "at_25_C": {"the_gas's_entropy_J_per_mol_K": 130, "log10_of_arrivals_per_s": 9.3, "log10_of_the_prefactor_per_s": 6.2, "log10_of_the_rate_per_s": {"r²SCAN+rVV10": 2.2, "HSE06+D3(BJ)": 2.0, "rev-vdW-DF2": 0.9, "RPBE+D3(0)": 1.0}, "spread_in_decades": 1.3}, "at_400_C": {"the_gas's_entropy_J_per_mol_K": 154, "log10_of_arrivals_per_s": 9.2, "log10_of_the_prefactor_per_s": 7.0, "log10_of_the_rate_per_s": {"r²SCAN+rVV10": 5.3, "HSE06+D3(BJ)": 5.2, "rev-vdW-DF2": 4.7, "RPBE+D3(0)": 4.7}, "spread_in_decades": 0.6}}, "well_before_the_top": {"height_A": 2.08, "from_the_axis_A": 0.06, "tilt_degrees": 8, "own_bonds_A": ["H–H 0.745"], "closest_contacts_A": ["H to O 3.00", "H to O 3.00", "H to O 3.07", "H to O 3.09", "H to B 3.33", "H to O 3.15"], "bader_charge_e": 0.0, "largest_move_of_a_sheet_atom_A": 0.03, "cell_moment_muB": 0, "gap_between_the_cells_levels_at_Γ_eV": {"r²SCAN+rVV10": 5.39, "HSE06+D3(BJ)": 5.86}}, "top_of_the_path": {"height_A": -0.01, "from_the_axis_A": 0.05, "tilt_degrees": 79, "own_bonds_A": ["H–H 0.735"], "closest_contacts_A": ["H to O 2.20", "H to O 2.22", "H to O 2.34", "H to O 2.41", "H to O 2.41", "H to B 2.64"], "bader_charge_e": 0.0, "widening_A": {"O": 0.01, "B": 0.01}, "largest_move_of_a_sheet_atom_A": 0.05, "cell_moment_muB": 0, "gap_between_the_cells_levels_at_Γ_eV": {"r²SCAN+rVV10": 5.38, "HSE06+D3(BJ)": 5.86}, "energy_of_deforming_the_sheet_alone_eV": 0.01}, "path": {"about": "In r²SCAN+rVV10 on the quicker settings, with the smearing's entropy. Here energies count from the first image, in which the gas is already near the sheet, at about -0.04 eV from the free gas. The images include the saddles that were climbed. The others are only roughly relaxed, on springs, and can lie a few per cent over those. Of two humps that mirror each other only one was climbed.", "images_height_A": [3.22, 2.68, 2.14, 1.61, 1.07, 0.53, -0.01, -0.54, -1.07, -1.6, -2.14, -2.68, -3.22], "images_eV": [0.0, -0.02, -0.04, -0.01, 0.08, 0.23, 0.27, 0.23, 0.08, -0.01, -0.03, -0.02, 0.0], "images_tilt_degrees": [6, 6, 0, 4, 3, 2, 79, 2, 6, 2, 1, 1, 1], "saddles": [{"height_A": -0.01, "eV": 0.27}]}, "structures": {"about": "Cartesian positions in Å, from r²SCAN+rVV10, of the guest and then of 24 of the sheet's atoms about its way.", "cell": [[14.99, 0.0, 0.0], [-7.495, 12.982, 0.0], [0.0, 0.0, 14.0]], "empty": ["B -2.44 2.88 0.00", "O -1.20 2.25 0.00", "N -2.49 4.33 0.00", "B 1.27 -3.55 0.00", "O 1.35 -2.17 0.00", "O 2.55 -0.08 0.00", "B 0.00 2.92 0.00", "O 1.20 2.25 0.00", "N 0.00 4.36 0.00", "B 2.53 -1.46 0.00", "N 3.77 -2.18 0.00", "B 3.71 0.67 0.00", "B 2.44 2.88 0.00", "N 3.69 2.13 0.00", "N 2.49 4.33 0.00", "N -4.99 -0.01 0.00", "N -3.77 -2.18 0.00", "B -3.71 0.67 0.00", "O -2.55 -0.08 0.00", "N -3.69 2.13 0.00", "B -1.27 -3.55 0.00", "N 0.00 -4.26 0.00", "B -2.53 -1.46 0.00", "O -1.35 -2.17 0.00"], "well_before_the_top": ["H -0.01 -0.01 2.43", "H -0.02 -0.11 1.69", "B -2.44 2.88 -0.01", "O -1.20 2.25 -0.02", "N -2.49 4.33 0.01", "B 1.27 -3.55 -0.01", "O 1.35 -2.17 -0.02", "O 2.55 -0.09 -0.02", "B 0.00 2.92 0.00", "O 1.20 2.25 -0.02", "N 0.00 4.36 0.02", "B 2.53 -1.46 -0.01", "N 3.77 -2.18 0.01", "B 3.71 0.67 -0.01", "B 2.44 2.88 -0.01", "N 3.68 2.13 -0.01", "N 2.49 4.33 0.01", "N -4.99 -0.01 -0.01", "N -3.77 -2.18 0.00", "B -3.71 0.67 -0.02", "O -2.55 -0.09 -0.03", "N -3.68 2.13 -0.02", "B -1.27 -3.55 -0.02", "N 0.00 -4.25 -0.02", "B -2.53 -1.46 -0.02", "O -1.35 -2.17 -0.03"], "top_of_the_path": ["H -0.19 0.30 0.05", "H 0.12 -0.36 -0.09", "B -2.44 2.88 0.01", "O -1.20 2.27 0.02", "N -2.49 4.33 0.01", "B 1.28 -3.56 -0.03", "O 1.36 -2.18 -0.05", "O 2.56 -0.09 -0.04", "B 0.00 2.93 0.01", "O 1.20 2.26 0.01", "N 0.00 4.36 0.02", "B 2.54 -1.46 -0.03", "N 3.78 -2.18 0.00", "B 3.72 0.67 -0.02", "B 2.44 2.88 0.00", "N 3.69 2.13 -0.01", "N 2.49 4.33 0.00", "N -5.00 -0.01 0.01", "N -3.78 -2.18 0.00", "B -3.72 0.67 0.00", "O -2.57 -0.09 -0.02", "N -3.69 2.13 0.00", "B -1.28 -3.56 -0.03", "N 0.00 -4.26 -0.03", "B -2.53 -1.46 -0.02", "O -1.36 -2.18 -0.04"]}, "run_times": ["r²SCAN+rVV10 relaxations of the perfect sheet's unit in VASP, at eight lattice constants (2 atoms): 412 s on 8 vCPUs (AMD EPYC).", "r²SCAN+rVV10 relaxation in VASP, with any trials of other spin states, 5 runs (68 to 70 atoms): 237 to 2,644 s each on 16 vCPUs (AMD EPYC, Intel Xeon).", "r²SCAN+rVV10 relaxation in VASP, with any trials of other spin states (2 atoms): 126 s on 8 vCPUs (AMD EPYC).", "a search for resting places and paths, by the learned potential PET-MAD-S 1.6 (70 atoms): 361 s on 8 vCPUs (AMD EPYC).", "r²SCAN+rVV10 relaxation of one image across its path, in VASP, 13 runs (70 atoms): 141 to 265 s each on 16 vCPUs (AMD EPYC, Intel Xeon).", "r²SCAN+rVV10 search for a saddle in VASP, with the guest's vibrations and any trials of other spin states there (70 atoms): 3,277 s on 16 vCPUs (Intel Xeon).", "single points in VASP, with any trials of other spin states, by r²SCAN+rVV10, rev-vdW-DF2, RPBE+D3(0), 3 runs (68 to 70 atoms): 576 to 696 s each on 16 vCPUs (AMD EPYC).", "single points in VASP, with any trials of other spin states, by r²SCAN+rVV10, HSE06+D3(BJ), 3 runs (68 to 70 atoms): 206 to 384 s each on 32 vCPUs (AMD EPYC, Intel Xeon).", "single points in VASP, with any trials of other spin states, by r²SCAN+rVV10 (68 atoms): 154 s on 16 vCPUs (AMD EPYC).", "the guest's vibrations by finite differences, in r²SCAN+rVV10, in VASP (2 atoms): 444 s on 8 vCPUs (Intel Xeon).", "single points in VASP, with any trials of other spin states, by r²SCAN+rVV10, rev-vdW-DF2, RPBE+D3(0) (2 atoms): 171 s on 8 vCPUs (AMD EPYC).", "single points in VASP, with any trials of other spin states, by r²SCAN+rVV10, HSE06+D3(BJ) (2 atoms): 130 s on 8 vCPUs (AMD EPYC).", "single points in VASP, with any trials of other spin states, by r²SCAN+rVV10 (2 atoms): 59 s on 8 vCPUs (Intel Xeon)."]}